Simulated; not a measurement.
{"formula": "AgNiTe4", "space_group": "P2/m", "property": "plasma frequency and Fermi velocity", "method": {"name": "r²SCAN+rVV10", "program": "The DFT code and BoltzTraP2 26.3.1", "known_error": "In our tests on 28 metals, its plasma frequencies missed the measured ones by 13% in the median and were mostly too high, most of all in the magnets Fe and FeSn, at 1.7 and 2.6 times the measured."}, "notes": ["BoltzTraP2 interpolated the bands from 2820 irreducible k-points. The sums over the Fermi surface are at 300 K, without spin–orbit coupling. The plasma frequency is Drude's, unscreened. All electrons are taken to have one mean free path λ, which isn't calculated. Correlations that make electrons heavier are left out."], "values": {"plasma_frequency_eV": 4.52, "rms_fermi_velocity_1e5_m_per_s": 6.21, "resistivity_times_mean_free_path_1e-16_ohm_m2": 16.0, "lowest_plasma_frequency_eV": 3.56, "highest_plasma_frequency_eV": 5.04, "resistivity_times_mean_free_path_along_best_axis_1e-16_ohm_m2": 13.0, "resistivity_times_mean_free_path_along_worst_axis_1e-16_ohm_m2": 24.0}, "structure": {"cell": {"a": 5.104, "b": 3.983, "c": 7.264, "beta": 91.77}, "sites": [["Ag", "1a", 0, 0, 0], ["Ni", "1f", 0, 0.5, 0.5], ["Te", "2m", 0.2716, 0, 0.3687], ["Te", "2n", 0.2645, 0.5, 0.807]], "relaxed_in": "r²SCAN+rVV10", "starting_structure": "a calculated one from the Alexandria database"}, "ground_state": {"method": "r²SCAN+rVV10", "program": "dft", "energy_above_hull_meV_per_atom": 45, "magnetic_order": "none"}, "notes_on_the_results": {"notes": ["The plasma frequency is 5.04 eV at 23° from [10−1], 4.83 along b and 3.56 at 3° from [101], with a root mean square of 4.52. On their own k-mesh, these sums have 0.50 states per eV and atom at the Fermi level.", "The resistivity times λ is 13.0 × 10⁻¹⁶ Ω m² at 26° from [10−1], 14.6 along b and 24.0 at 6° from [101], with a harmonic mean of 16.0."]}, "run_times": {"this_property": ["r²SCAN+rVV10 single point with band energies, 8 runs (6 atoms, 320 k-points): from 7 s (bands at 144 k-points) to 21 s (bands at 1,410 k-points) on 16 vCPUs (AMD EPYC), summing to 1.7 min.", "BoltzTraP2, band interpolation and Boltzmann transport, 4 runs (6 atoms): from 6 s (5 bands, 144 irreducible k-points) to 40 s (6 bands, 2,820 irreducible k-points) on 4 vCPUs (AMD EPYC), summing to 66 s.", "Together these used 31 vCPU-minutes."]}}